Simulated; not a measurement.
{"series": "Ions by the loss of Cl from MCl4(py), in the gas", "what_changes": "the central atom, M", "about": "These values are gathered from the members' own records, and the series may have further members that aren't given here. A pair of members is compared in the methods that have both. The methods disagree on it if two put it in opposite orders, each by more than any stated margin, and it's otherwise too close to tell if one is within that margin. Signs are counted likewise. A percentage is null where the mean size is within the margin. Agreement between methods doesn't show that they're right.", "quantities": [{"quantity": "the threshold at 0 K of dissociative attachment, with the electron on what is lost, in eV", "methods_and_checks": ["A threshold is the least energy that an electron has to bring for the parts at rest, with no barrier or resonance calculated, and a negative one means that the step gives out energy. Single points in PySCF, in a triple-zeta basis with diffuse functions (quadruple zeta for CCSD(T)), on ωB97X-D3(BJ) structures, with a shared spin–orbit shift and, unless the value is vertical, zero-point energy. A member may never have been made. Each ion has the lowest form that any start reached. Other isomers weren't searched for, and may lie lower. Thresholds of attachment aren't checked against measurements."], "members": [{"member": "e⁻ + TiCl4(py) → TiCl3(py) + Cl⁻", "ωB97M-V": -0.78, "PBE0-D3(BJ)": -0.51, "r²SCAN-D4": -0.13, "B2GP-PLYP-D3(BJ)": -0.29}, {"member": "e⁻ + ZrCl4(py) → ZrCl3(py) + Cl⁻", "ωB97M-V": 1.05, "PBE0-D3(BJ)": 1.03, "r²SCAN-D4": 1.02, "B2GP-PLYP-D3(BJ)": 1.24}, {"member": "e⁻ + HfCl4(py) → HfCl3(py) + Cl⁻", "ωB97M-V": 1.21, "PBE0-D3(BJ)": 1.03, "r²SCAN-D4": 0.94, "B2GP-PLYP-D3(BJ)": 1.36}, {"member": "e⁻ + GeCl4(py) → GeCl3(py) + Cl⁻", "ωB97M-V": -0.27, "PBE0-D3(BJ)": -0.28, "r²SCAN-D4": -0.37, "B2GP-PLYP-D3(BJ)": -0.21}, {"member": "e⁻ + SnCl4(py) → SnCl3(py) + Cl⁻", "ωB97M-V": -0.19, "PBE0-D3(BJ)": -0.23, "r²SCAN-D4": -0.28, "B2GP-PLYP-D3(BJ)": -0.2}], "agreement": {"margin": 0.05, "all methods": {"on_each_member's_sign": {"agree": 5, "disagree": 0}, "on_each_pair's_order": {"agree": 6, "disagree": 3, "too_close_to_tell": 1}}, "PBE0-D3(BJ) against ωB97M-V": {"on_each_member's_sign": {"agree": 5, "disagree": 0}, "on_each_pair's_order": {"agree": 8, "disagree": 0, "too_close_to_tell": 2}, "mean_difference": 0.004, "mean_absolute_difference_as_percent_of_the_mean_size": 14.9, "mean_absolute_difference_in_changes_between_members_as_percent_of_their_mean_size": 17.5}, "r²SCAN-D4 against ωB97M-V": {"on_each_member's_sign": {"agree": 5, "disagree": 0}, "on_each_pair's_order": {"agree": 7, "disagree": 3}, "mean_difference": 0.032, "mean_absolute_difference_as_percent_of_the_mean_size": 32.6, "mean_absolute_difference_in_changes_between_members_as_percent_of_their_mean_size": 36.0}, "B2GP-PLYP-D3(BJ) against ωB97M-V": {"on_each_member's_sign": {"agree": 5, "disagree": 0}, "on_each_pair's_order": {"agree": 9, "disagree": 0, "too_close_to_tell": 1}, "mean_difference": 0.176, "mean_absolute_difference_as_percent_of_the_mean_size": 25.7, "mean_absolute_difference_in_changes_between_members_as_percent_of_their_mean_size": 21.3}}}, {"quantity": "the threshold at 0 K of dissociative ionisation, in eV", "methods_and_checks": ["A threshold is the least energy that an electron has to bring for the parts at rest, with no barrier or resonance calculated, and a negative one means that the step gives out energy. Single points in PySCF, in a triple-zeta basis with diffuse functions (quadruple zeta for CCSD(T)), on ωB97X-D3(BJ) structures, with a shared spin–orbit shift and, unless the value is vertical, zero-point energy. A member may never have been made. Each ion has the lowest form that any start reached. Other isomers weren't searched for, and may lie lower. The check that follows covers only the members that are marked as within it. On 16 measured thresholds of dissociative ionisation (of halomethanes, three hydrides and three carbonyls), ωB97M-V is off by a mean of 0.25 eV (2.1%), which passes the limit of 3% that was set beforehand, as do its trends."], "members": [{"member": "e⁻ + TiCl4(py) → TiCl3(py)⁺ + Cl + 2 e⁻", "ωB97M-V": 9.94, "PBE0-D3(BJ)": 9.9, "r²SCAN-D4": 9.96, "B2GP-PLYP-D3(BJ)": 9.9}, {"member": "e⁻ + ZrCl4(py) → ZrCl3(py)⁺ + Cl + 2 e⁻", "ωB97M-V": 10.38, "PBE0-D3(BJ)": 10.28, "r²SCAN-D4": 10.34, "B2GP-PLYP-D3(BJ)": 10.34}, {"member": "e⁻ + HfCl4(py) → HfCl3(py)⁺ + Cl + 2 e⁻", "ωB97M-V": 10.38, "PBE0-D3(BJ)": 10.28, "r²SCAN-D4": 10.33, "B2GP-PLYP-D3(BJ)": 10.34}, {"member": "e⁻ + GeCl4(py) → GeCl3(py)⁺ + Cl + 2 e⁻", "ωB97M-V": 9.12, "PBE0-D3(BJ)": 9.08, "r²SCAN-D4": 9.14, "B2GP-PLYP-D3(BJ)": 9.02}, {"member": "e⁻ + SnCl4(py) → SnCl3(py)⁺ + Cl + 2 e⁻", "ωB97M-V": 9.78, "PBE0-D3(BJ)": 9.73, "r²SCAN-D4": 9.83, "B2GP-PLYP-D3(BJ)": 9.71}], "agreement": {"margin": 0.05, "all methods": {"on_each_member's_sign": {"agree": 5, "disagree": 0}, "on_each_pair's_order": {"agree": 9, "disagree": 0, "too_close_to_tell": 1}}, "PBE0-D3(BJ) against ωB97M-V": {"on_each_member's_sign": {"agree": 5, "disagree": 0}, "on_each_pair's_order": {"agree": 9, "disagree": 0, "too_close_to_tell": 1}, "mean_difference": -0.066, "mean_absolute_difference_as_percent_of_the_mean_size": 0.7, "mean_absolute_difference_in_changes_between_members_as_percent_of_their_mean_size": 5.8}, "r²SCAN-D4 against ωB97M-V": {"on_each_member's_sign": {"agree": 5, "disagree": 0}, "on_each_pair's_order": {"agree": 9, "disagree": 0, "too_close_to_tell": 1}, "mean_difference": 0.0, "mean_absolute_difference_as_percent_of_the_mean_size": 0.4, "mean_absolute_difference_in_changes_between_members_as_percent_of_their_mean_size": 8.3}, "B2GP-PLYP-D3(BJ) against ωB97M-V": {"on_each_member's_sign": {"agree": 5, "disagree": 0}, "on_each_pair's_order": {"agree": 9, "disagree": 0, "too_close_to_tell": 1}, "mean_difference": -0.058, "mean_absolute_difference_as_percent_of_the_mean_size": 0.6, "mean_absolute_difference_in_changes_between_members_as_percent_of_their_mean_size": 4.8}}}, {"quantity": "the threshold at 0 K of dissociative attachment, with the electron on what remains, in eV", "methods_and_checks": ["A threshold is the least energy that an electron has to bring for the parts at rest, with no barrier or resonance calculated, and a negative one means that the step gives out energy. Single points in PySCF, in a triple-zeta basis with diffuse functions (quadruple zeta for CCSD(T)), on ωB97X-D3(BJ) structures, with a shared spin–orbit shift and, unless the value is vertical, zero-point energy. A member may never have been made. Each ion has the lowest form that any start reached. Other isomers weren't searched for, and may lie lower. Thresholds of attachment aren't checked against measurements."], "members": [{"member": "e⁻ + TiCl4(py) → TiCl3(py)⁻ + Cl", "ωB97M-V": 1.27, "PBE0-D3(BJ)": 1.39, "r²SCAN-D4": 1.73, "B2GP-PLYP-D3(BJ)": 1.89}, {"member": "e⁻ + ZrCl4(py) → ZrCl3(py)⁻ (rearranged) + Cl", "note": "ZrCl3(py)⁻ has 1 new Zr–C contact at a bonding distance (2.19 Å). So this value isn't comparable with an intact ion's.", "ωB97M-V": 2.46, "PBE0-D3(BJ)": 2.41, "r²SCAN-D4": 2.49, "B2GP-PLYP-D3(BJ)": 2.49}, {"member": "e⁻ + HfCl4(py) → HfCl3(py)⁻ (rearranged) + Cl", "note": "HfCl3(py)⁻ has 1 new Hf–C contact at a bonding distance (2.19 Å). So this value isn't comparable with an intact ion's.", "ωB97M-V": 2.63, "PBE0-D3(BJ)": 2.58, "r²SCAN-D4": 2.63, "B2GP-PLYP-D3(BJ)": 2.68}, {"member": "e⁻ + GeCl4(py) → GeCl3(py)⁻ (as loosely held pieces) + Cl", "note": "GeCl3(py)⁻ has 1 stretched or broken Ge–N bond (7.51 Å). Without the long bond, its pieces are GeCl3 (Hirshfeld charge -0.88) and C5H5N (Hirshfeld charge -0.12). So this value isn't comparable with an intact ion's.", "ωB97M-V": -0.31, "PBE0-D3(BJ)": -0.22, "r²SCAN-D4": -0.21, "B2GP-PLYP-D3(BJ)": -0.21}, {"member": "e⁻ + SnCl4(py) → SnCl3(py)⁻ (as loosely held pieces) + Cl", "note": "SnCl3(py)⁻ has 1 stretched or broken Sn–N bond (7.07 Å). Without the long bond, its pieces are SnCl3 (Hirshfeld charge -0.86) and C5H5N (Hirshfeld charge -0.14). So this value isn't comparable with an intact ion's.", "ωB97M-V": -0.26, "PBE0-D3(BJ)": -0.23, "r²SCAN-D4": -0.19, "B2GP-PLYP-D3(BJ)": -0.3}], "agreement": {"margin": 0.05, "all methods": {"on_each_member's_sign": {"agree": 5, "disagree": 0}, "on_each_pair's_order": {"agree": 9, "disagree": 0, "too_close_to_tell": 1}}, "PBE0-D3(BJ) against ωB97M-V": {"on_each_member's_sign": {"agree": 5, "disagree": 0}, "on_each_pair's_order": {"agree": 9, "disagree": 0, "too_close_to_tell": 1}, "mean_difference": 0.028, "mean_absolute_difference_as_percent_of_the_mean_size": 4.9, "mean_absolute_difference_in_changes_between_members_as_percent_of_their_mean_size": 5.6}, "r²SCAN-D4 against ωB97M-V": {"on_each_member's_sign": {"agree": 5, "disagree": 0}, "on_each_pair's_order": {"agree": 9, "disagree": 0, "too_close_to_tell": 1}, "mean_difference": 0.132, "mean_absolute_difference_as_percent_of_the_mean_size": 9.5, "mean_absolute_difference_in_changes_between_members_as_percent_of_their_mean_size": 11.5}, "B2GP-PLYP-D3(BJ) against ωB97M-V": {"on_each_member's_sign": {"agree": 5, "disagree": 0}, "on_each_pair's_order": {"agree": 9, "disagree": 0, "too_close_to_tell": 1}, "mean_difference": 0.152, "mean_absolute_difference_as_percent_of_the_mean_size": 12.1, "mean_absolute_difference_in_changes_between_members_as_percent_of_their_mean_size": 16.2}}}]}